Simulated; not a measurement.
{"material": "amorphous SiO₂/largely crystalline HfO₂ with an oxide layer of 50% Ba and 50% Y", "family": "dipole layers between amorphous silica and largely crystalline hafnia", "design": {"dopant": "Y", "codopant": "Ba", "share": 50}, "added_cations_1e14_per_cm2": {"Ba": 3.63, "Y": 3.63}, "method": "Learned potentials made this structure. NEP89 quenched the two films, and PET-MAD relaxed them, and then, with every mass set to 25 u, melted the middle of the stack at 5000 K, held it at 3200 K for 4.5 ps, cooled it to 1400 K in 9 ps and then to 100 K, and relaxed it. r²SCAN at 500 eV (PAW, Γ point, dipole correction) then relaxed it for up to 12 steps, towards 0.12 eV/Å. Atoms tagged 0 stayed where the potentials put them, and those tagged 2 moved as one body. The undoped stacks' and crystalline oxides' values were calculated beforehand in the DFT code, with the same PAW files. A threshold shift is the vacuum step of a blank, which is the same stack with a layer of HfO₂, less this stack's.", "check_against_measurements": "This method missed its check: for six elements, differences between mean shifts were 0.32 V off, where 0.25 was allowed and predicting no change gives 0.44. That supports a large change's direction, and not its size. The other quantities are unchecked. No measured shift was compared for Ba. Measured with Y alone, in other stacks: −0.14 V for 0.1 nm of its oxide, and −0.22 V for 0.7 nm (Zheng et al., IEEE Transactions on Electron Devices, 2022).", "limits": "There is no silicon channel, gate metal or fixed charge, and the layer was put at the interface by hand. The potentials have no explicit long-range electrostatics. PET-MAD's energies favour large dipoles more than r²SCAN's do, so it probably exaggerates differences between layers. The slab's free faces can set its gap. The melt's height is fixed by an assumed volume for each oxide, which the added thickness mostly repeats.", "note": "This is one small glass. Its step scatters from glass to glass by 0.6 to 1.2 V, depending on the layer, so only the mean of many is a prediction. A state's shares are as the DFT code divides it among the atoms, and another division would give other shares.", "zero_of_the_shifts": "The blank only adds HfO₂ to HfO₂, which should shift nothing, yet its vacuum step lies 0.26 ± 0.05 V from that of the stack with no layer, for an unknown cause. So the zero of these shifts is unsure by about that much, and those from the blank were mostly more negative than the measured ones.", "threshold_shift_of_all_cells_V": {"mean": -1.091, "standard_error": 0.063, "cells": 128, "mean_from_the_stack_with_no_layer": -0.827}, "r2SCAN": {"vacuum_step_hafnia_less_silica_eV": -1.035, "slab_gap_eV": 4.112, "highest_filled_state_shares": {"O": 0.94, "Si": 0.0, "Hf": 0.04, "Y": 0.02, "Ba": 0.0}, "lowest_empty_state_shares": {"O": 0.56, "Si": 0.03, "Hf": 0.07, "Y": 0.09, "Ba": 0.24}, "threshold_shift_V": -0.66, "largest_force_left_eV_per_angstrom": 0.094, "dopants": {"Ba": {"effective_coordination_number": 5.31, "oxygen_bond_angstrom": 2.727, "share_of_its_oxygens_on_Si": 0.65, "share_of_its_oxygens_on_Hf": 0.35}, "Y": {"effective_coordination_number": 5.02, "oxygen_bond_angstrom": 2.218, "share_of_its_oxygens_on_Si": 0.28, "share_of_its_oxygens_on_Hf": 0.72}}, "Si_O_Si_bridges": 44, "oxygens_on_one_Si": 9, "O_O_bonds": 0}, "structure_from_the_learned_potentials": {"cell_angstrom": [10.5, 10.5, 29.0], "elements": "O O O O O Si Si O O O O O O O Si O O Si O O O Si Si Si Si O O Si O O O Si O Si O O O O O O O Si O O O Si O Si O O Si Si O O Si O Si O O Si Si O O O Si O Si O O Si O Si O O O O Hf Hf O Hf Hf O O O O O O O O Hf O O Hf Hf O Hf O Hf Hf O O O Hf O Hf Hf O Hf O Hf O O O O Hf O Hf Hf O Hf O Hf O Hf O O O O O O O O O O O O O O O Hf Hf Hf O O Y Ba Ba O O O Y Y O O O O Ba O O O Ba Y", "tags": "000100001100000111100001011101001111100100100110101111101101001110011110211212212211111222212122211111211222112122121222111211122212112221212112111111111111111111", "positions_angstrom": [[8.595, 2.858, 5.034], [7.49, 2.323, 7.345], [4.572, 2.184, 7.629], [5.468, 6.494, 11.828], [8.938, 7.068, 8.286], [7.246, 3.088, 5.936], [4.482, 1.883, 6.04], [7.182, 4.684, 6.218], [8.158, 0.611, 11.678], [4.884, 0.112, 9.18], [0.291, 10.341, 7.699], [3.583, 8.041, 5.582], [9.866, 8.601, 5.993], [5.073, 6.066, 6.147], [10.054, 2.414, 5.637], [10.149, 4.423, 11.359], [2.162, 4.895, 11.726], [5.018, 1.731, 9.148], [4.032, 2.445, 10.138], [5.875, 2.416, 5.356], [7.478, 7.368, 6.184], [3.532, 6.531, 6.186], [8.811, 2.454, 8.267], [5.495, 7.957, 11.073], [6.568, 6.095, 6.721], [8.803, 3.802, 9.105], [2.553, 10.362, 10.404], [3.304, 3.703, 10.988], [2.935, 6.519, 7.707], [3.407, 4.726, 9.652], [10.207, 0.818, 5.299], [3.209, 9.513, 6.17], [7.89, 3.302, 11.559], [9.654, 10.441, 11.445], [0.366, 0.986, 11.396], [2.364, 0.275, 13.081], [9.051, 1.171, 9.184], [2.65, 5.409, 5.373], [6.499, 6.269, 8.342], [6.516, 1.926, 9.844], [4.184, 0.282, 5.795], [2.167, 3.931, 5.914], [1.032, 5.773, 9.484], [8.343, 9.506, 7.811], [10.048, 2.59, 7.247], [7.658, 6.808, 9.33], [6.029, 1.75, 12.554], [9.527, 10.202, 8.709], [8.11, 5.775, 10.509], [0.786, 3.398, 5.21], [4.92, 5.372, 12.944], [2.004, 0.912, 11.633], [9.726, 9.473, 10.125], [4.171, 8.266, 10.107], [0.834, 5.559, 11.103], [2.064, 4.099, 7.548], [3.618, 9.633, 9.339], [2.315, 2.504, 11.708], [1.741, 9.798, 5.575], [8.742, 4.276, 10.614], [8.673, 8.107, 7.017], [3.147, 9.31, 7.772], [0.402, 6.805, 11.981], [5.49, 9.02, 12.256], [9.749, 9.263, 14.229], [3.262, 2.797, 5.509], [2.335, 5.307, 8.619], [6.915, 7.972, 10.21], [10.172, 0.099, 15.038], [7.091, 1.894, 11.369], [10.009, 9.406, 12.636], [0.245, 10.005, 6.109], [3.992, 2.812, 23.899], [4.903, 2.77, 20.22], [7.86, 6.29, 15.718], [1.55, 2.811, 23.96], [9.192, 0.905, 19.816], [2.7, 4.56, 23.534], [9.2, 8.06, 21.945], [1.365, 9.978, 18.225], [0.111, 6.31, 22.435], [9.24, 9.815, 23.895], [8.514, 6.743, 18.571], [1.824, 2.565, 16.356], [2.862, 9.486, 19.503], [5.27, 9.901, 20.294], [2.079, 1.312, 18.979], [9.24, 2.814, 23.898], [6.798, 2.812, 23.952], [2.699, 1.06, 23.533], [6.48, 1.063, 22.134], [10.404, 6.329, 20.38], [7.946, 4.562, 23.526], [3.732, 4.85, 19.709], [1.55, 9.808, 23.958], [0.113, 2.812, 22.429], [9.202, 1.068, 21.942], [8.877, 1.175, 16.068], [3.819, 0.896, 19.835], [7.507, 1.452, 18.874], [2.305, 9.922, 16.566], [6.136, 4.748, 13.862], [2.699, 8.059, 23.535], [8.04, 9.554, 19.696], [0.968, 2.847, 18.058], [5.361, 6.312, 22.425], [6.475, 4.563, 22.135], [7.946, 8.061, 23.527], [10.458, 8.518, 18.046], [6.04, 2.896, 18.427], [3.952, 1.063, 21.948], [7.789, 9.987, 16.905], [6.799, 6.313, 23.951], [3.992, 9.815, 23.905], [9.47, 8.04, 19.756], [3.951, 8.066, 21.948], [4.273, 7.978, 19.69], [7.949, 1.063, 23.525], [1.228, 1.061, 22.144], [0.115, 9.81, 22.428], [3.165, 6.597, 18.831], [9.285, 4.736, 19.768], [5.188, 6.301, 20.39], [5.362, 2.812, 22.426], [2.115, 3.894, 19.288], [7.566, 4.153, 18.919], [10.219, 4.503, 18.054], [1.226, 4.563, 22.148], [1.552, 6.31, 23.966], [3.995, 6.312, 23.902], [0.036, 9.877, 20.29], [6.8, 9.813, 23.953], [5.484, 8.34, 18.104], [5.017, 1.031, 18.191], [9.197, 4.568, 21.943], [3.948, 4.566, 21.945], [9.24, 6.311, 23.906], [10.046, 2.801, 20.177], [1.228, 8.056, 22.146], [6.504, 10.05, 18.461], [5.361, 9.813, 22.429], [5.808, 2.694, 14.546], [4.757, 4.404, 18.087], [6.477, 8.063, 22.136], [6.509, 10.294, 13.66], [2.336, 8.114, 12.936], [8.376, 6.487, 13.195], [6.567, 3.169, 16.444], [8.145, 8.944, 14.359], [3.911, 3.029, 14.725], [8.356, 4.541, 16.805], [8.826, 7.978, 16.612], [10.205, 0.998, 18.0], [3.82, 6.089, 13.913], [10.425, 7.942, 14.84], [7.629, 1.467, 14.613], [4.963, 6.268, 16.429], [4.477, 4.105, 12.051], [5.101, 0.704, 14.954], [9.569, 2.996, 15.97], [1.725, 4.111, 14.246], [2.977, 0.984, 15.228]]}, "structure_after_r2SCAN": {"cell_angstrom": [10.5, 10.5, 29.0], "elements": "O O O O O Si Si O O O O O O O Si O O Si O O O Si Si Si Si O O Si O O O Si O Si O O O O O O O Si O O O Si O Si O O Si Si O O Si O Si O O Si Si O O O Si O Si O O Si O Si O O O O Hf Hf O Hf Hf O O O O O O O O Hf O O Hf Hf O Hf O Hf Hf O O O Hf O Hf Hf O Hf O Hf O O O O Hf O Hf Hf O Hf O Hf O Hf O O O O O O O O O O O O O O O Hf Hf Hf O O Y Ba Ba O O O Y Y O O O O Ba O O O Ba Y", "tags": "000100001100000111100001011101001111100100100110101111101101001110011110211212212211111222212122211111211222112122121222111211122212112221212112111111111111111111", "positions_angstrom": [[8.595, 2.858, 5.034], [7.49, 2.323, 7.345], [4.572, 2.184, 7.629], [5.504, 6.567, 11.732], [8.938, 7.068, 8.286], [7.246, 3.088, 5.936], [4.482, 1.883, 6.04], [7.182, 4.684, 6.218], [8.212, 0.638, 11.68], [4.916, 0.137, 9.16], [0.291, 10.341, 7.699], [3.583, 8.041, 5.582], [9.866, 8.601, 5.993], [5.073, 6.066, 6.147], [10.054, 2.414, 5.637], [10.177, 4.471, 11.353], [2.212, 4.982, 11.715], [5.07, 1.754, 9.141], [4.15, 2.502, 10.16], [5.875, 2.416, 5.356], [7.478, 7.368, 6.184], [3.532, 6.531, 6.186], [8.811, 2.454, 8.267], [5.552, 8.046, 11.043], [6.568, 6.095, 6.721], [8.832, 3.809, 9.097], [2.565, 10.424, 10.344], [3.356, 3.761, 10.968], [2.935, 6.519, 7.707], [3.435, 4.75, 9.627], [10.207, 0.818, 5.299], [3.209, 9.513, 6.17], [7.939, 3.313, 11.541], [9.713, 10.503, 11.412], [0.39, 1.075, 11.278], [2.39, 0.378, 12.992], [9.053, 1.169, 9.174], [2.65, 5.409, 5.373], [6.499, 6.269, 8.342], [6.586, 1.916, 9.81], [4.184, 0.282, 5.795], [2.167, 3.931, 5.914], [1.038, 5.782, 9.475], [8.343, 9.506, 7.811], [10.048, 2.59, 7.247], [7.66, 6.821, 9.318], [6.077, 1.787, 12.514], [9.527, 10.202, 8.709], [8.111, 5.785, 10.487], [0.786, 3.398, 5.21], [4.984, 5.478, 12.872], [2.018, 1.004, 11.549], [9.747, 9.484, 10.127], [4.197, 8.338, 10.118], [0.861, 5.598, 11.099], [2.064, 4.099, 7.548], [3.638, 9.68, 9.315], [2.315, 2.591, 11.584], [1.741, 9.798, 5.575], [8.778, 4.3, 10.602], [8.673, 8.107, 7.017], [3.147, 9.31, 7.772], [0.421, 6.866, 11.942], [5.599, 9.087, 12.244], [9.84, 9.356, 14.188], [3.262, 2.797, 5.509], [2.335, 5.307, 8.619], [6.956, 8.032, 10.16], [10.176, 0.16, 15.076], [7.148, 1.909, 11.338], [10.169, 9.526, 12.612], [0.245, 10.005, 6.109], [4.088, 3.109, 23.735], [5.031, 3.035, 20.07], [7.961, 6.41, 15.62], [1.647, 3.108, 23.796], [9.264, 1.185, 19.636], [2.796, 4.858, 23.37], [9.296, 8.357, 21.781], [1.454, 10.203, 18.123], [0.208, 6.607, 22.271], [9.337, 10.113, 23.732], [8.546, 6.977, 18.556], [1.924, 2.798, 16.258], [2.944, 9.76, 19.423], [5.374, 10.169, 20.131], [2.181, 1.565, 18.836], [9.336, 3.112, 23.734], [6.895, 3.11, 23.789], [2.795, 1.358, 23.369], [6.576, 1.36, 21.971], [10.516, 6.641, 20.222], [8.042, 4.859, 23.363], [3.804, 5.121, 19.564], [1.647, 10.106, 23.794], [0.21, 3.109, 22.266], [9.299, 1.366, 21.778], [8.89, 1.261, 16.128], [3.91, 1.16, 19.689], [7.747, 1.674, 18.299], [2.407, 10.135, 16.481], [6.228, 4.883, 13.755], [2.795, 8.356, 23.372], [8.099, 9.891, 19.577], [1.026, 3.081, 17.936], [5.458, 6.61, 22.261], [6.572, 4.86, 21.972], [8.043, 8.359, 23.364], [10.547, 8.726, 17.947], [6.114, 3.151, 18.259], [4.048, 1.36, 21.784], [7.828, 9.964, 16.753], [6.896, 6.61, 23.787], [4.089, 10.112, 23.741], [9.531, 8.334, 19.645], [4.047, 8.364, 21.784], [4.341, 8.238, 19.537], [8.045, 1.36, 23.361], [1.324, 1.359, 21.98], [0.211, 10.107, 22.265], [3.221, 6.856, 18.712], [9.368, 5.077, 19.579], [5.282, 6.581, 20.226], [5.458, 3.109, 22.262], [2.198, 4.153, 19.123], [7.666, 4.352, 18.75], [10.308, 4.806, 17.875], [1.322, 4.86, 21.984], [1.649, 6.607, 23.802], [4.091, 6.61, 23.738], [0.104, 10.183, 20.139], [6.896, 10.11, 23.789], [5.533, 8.587, 17.942], [5.129, 1.283, 18.061], [9.293, 4.866, 21.779], [4.045, 4.864, 21.782], [9.337, 6.609, 23.743], [10.115, 3.076, 19.97], [1.324, 8.354, 21.983], [6.568, 10.268, 18.292], [5.457, 10.111, 22.266], [5.846, 2.829, 14.437], [4.823, 4.642, 17.947], [6.574, 8.361, 21.972], [6.568, 10.394, 13.687], [2.396, 8.236, 12.76], [8.41, 6.66, 13.07], [6.549, 3.48, 16.279], [8.236, 9.014, 14.235], [3.96, 3.189, 14.596], [8.453, 4.616, 16.621], [8.964, 8.07, 16.52], [10.348, 1.161, 17.888], [3.916, 6.235, 13.845], [10.528, 8.024, 14.772], [7.654, 1.592, 14.653], [5.209, 6.452, 16.271], [4.522, 4.185, 12.027], [5.122, 0.85, 14.907], [9.691, 3.048, 15.968], [1.857, 4.456, 14.312], [3.001, 1.176, 15.105]]}, "run_times": ["melt and quench of 2 cells with the learned potential PET-MAD, 64 runs (162 atoms): 2,029 to 4,530 s each on 4 vCPUs (AMD EPYC, Intel Xeon).", "r²SCAN relaxation, 128 runs (162 atoms): 105 to 1,453 s each on 16 vCPUs (AMD EPYC, Intel Xeon).", "HSE06 single point, 4 runs (162 atoms): 361 to 460 s each on 16 vCPUs (AMD EPYC)."]}